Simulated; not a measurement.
{"material": "amorphous SiO₂/largely crystalline HfO₂ with an oxide layer of 50% Ta and 50% V", "family": "dipole layers between amorphous silica and largely crystalline hafnia", "design": {"dopant": "Ta", "codopant": "V", "share": 50}, "added_cations_1e14_per_cm2": {"Ta": 3.63, "V": 3.63}, "method": "Learned potentials made this structure. NEP89 quenched the two films, and PET-MAD relaxed them, and then, with every mass set to 25 u, melted the middle of the stack at 5000 K, held it at 3200 K for 4.5 ps, cooled it to 1400 K in 9 ps and then to 100 K, and relaxed it. r²SCAN at 500 eV (PAW, Γ point, dipole correction) then relaxed it for up to 12 steps, towards 0.12 eV/Å. Atoms tagged 0 stayed where the potentials put them, and those tagged 2 moved as one body. The undoped stacks' and crystalline oxides' values were calculated beforehand in the DFT code, with the same PAW files. A threshold shift is the vacuum step of a blank, which is the same stack with a layer of HfO₂, less this stack's.", "check_against_measurements": "This method missed its check: for six elements, differences between mean shifts were 0.32 V off, where 0.25 was allowed and predicting no change gives 0.44. That supports a large change's direction, and not its size. The other quantities are unchecked. No measured shift was compared for V.", "limits": "There is no silicon channel, gate metal or fixed charge, and the layer was put at the interface by hand. The potentials have no explicit long-range electrostatics. PET-MAD's energies favour large dipoles more than r²SCAN's do, so it probably exaggerates differences between layers. The slab's free faces can set its gap. The melt's height is fixed by an assumed volume for each oxide, which the added thickness mostly repeats.", "note": "This is one small glass. Its step scatters from glass to glass by 0.6 to 1.2 V, depending on the layer, so only the mean of many is a prediction. A state's shares are as the DFT code divides it among the atoms, and another division would give other shares.", "zero_of_the_shifts": "The blank only adds HfO₂ to HfO₂, which should shift nothing, yet its vacuum step lies 0.26 ± 0.05 V from that of the stack with no layer, for an unknown cause. So the zero of these shifts is unsure by about that much, and those from the blank were mostly more negative than the measured ones.", "threshold_shift_of_all_cells_V": {"mean": -0.324, "standard_error": 0.056, "cells": 124, "mean_from_the_stack_with_no_layer": -0.07}, "r2SCAN": {"vacuum_step_hafnia_less_silica_eV": -1.56, "slab_gap_eV": 1.897, "highest_filled_state_shares": {"O": 0.95, "Si": 0.05, "Hf": 0.0, "Ta": 0.0, "V": 0.0}, "lowest_empty_state_shares": {"O": 0.27, "Si": 0.01, "Hf": 0.0, "Ta": 0.01, "V": 0.71}, "threshold_shift_V": -0.439, "largest_force_left_eV_per_angstrom": 0.104, "dopants": {"Ta": {"effective_coordination_number": 4.5, "oxygen_bond_angstrom": 1.894, "share_of_its_oxygens_on_Si": 0.22, "share_of_its_oxygens_on_Hf": 0.5}, "V": {"effective_coordination_number": 3.74, "oxygen_bond_angstrom": 1.715, "share_of_its_oxygens_on_Si": 0.19, "share_of_its_oxygens_on_Hf": 0.44}}, "Si_O_Si_bridges": 45, "oxygens_on_one_Si": 7, "O_O_bonds": 0}, "HSE06_on_that_structure": {"vacuum_step_hafnia_less_silica_eV": -1.652, "slab_gap_eV": 3.097}, "structure_from_the_learned_potentials": {"cell_angstrom": [10.5, 10.5, 30.0], "elements": "O O O O Si O O Si O O O Si O O Si O O Si O O O O O O O O O O Si O Si O Si O O Si O Si O O O O Si O Si O O Si O O Si Si Si O O Si O O O O O Si Si O Si Si O Si Si Si O O O O O O O O O O O Hf Hf O Hf Hf O O O O O O O O O O O O O Hf O Hf O Hf O O O Hf O O O O Hf O O O O O Hf O Hf O Hf Hf Hf Hf Hf Hf Hf Hf O O O Hf Hf O O Hf O O O Hf O Hf O O O O O Ta O O O O O O O V O Ta O V V O V O O O Ta O Ta O", "tags": "1011110101001111001100110100100110001000100101010101011100000001010010011121111122212121112221212222221212111222111122121121111121221222222211121111111111111111111111111111", "positions_angstrom": [[1.028, 1.984, 9.863], [8.316, 8.392, 5.499], [4.911, 3.598, 11.666], [1.985, 10.08, 12.132], [3.636, 9.888, 11.994], [6.309, 7.947, 14.857], [6.318, 6.711, 5.32], [3.825, 2.388, 11.384], [1.421, 1.264, 5.574], [6.346, 0.824, 10.353], [6.534, 1.057, 5.999], [5.37, 5.598, 6.012], [4.174, 9.889, 10.401], [4.57, 4.97, 9.439], [8.404, 8.989, 11.591], [10.232, 2.324, 12.125], [9.181, 1.003, 5.64], [1.27, 0.757, 8.871], [8.81, 1.454, 10.149], [6.784, 3.358, 9.939], [0.269, 9.429, 5.775], [5.67, 9.144, 5.807], [7.44, 9.86, 12.616], [3.193, 7.149, 9.482], [2.613, 5.385, 7.615], [6.519, 5.669, 11.128], [7.86, 4.992, 8.176], [8.038, 2.604, 7.357], [5.663, 4.435, 10.489], [3.978, 0.631, 5.775], [2.709, 4.539, 6.231], [8.97, 6.14, 10.142], [2.712, 7.207, 11.062], [3.137, 3.019, 6.528], [5.168, 0.045, 8.072], [8.206, 8.943, 8.399], [1.08, 9.901, 9.689], [0.126, 0.5, 6.158], [1.202, 4.577, 5.638], [2.591, 0.856, 7.944], [4.038, 1.062, 12.234], [9.595, 8.329, 7.82], [6.825, 8.054, 6.081], [2.622, 5.758, 11.797], [2.78, 1.459, 6.443], [4.074, 1.959, 9.806], [8.992, 4.563, 5.837], [8.055, 6.047, 11.479], [10.44, 6.802, 5.846], [7.721, 2.498, 12.227], [10.389, 5.257, 6.319], [0.904, 9.331, 11.205], [3.793, 6.082, 8.456], [9.903, 9.55, 11.779], [9.698, 3.801, 10.024], [7.358, 2.02, 10.66], [3.939, 5.173, 5.343], [8.042, 10.459, 7.834], [7.034, 8.044, 7.71], [0.086, 0.824, 7.77], [4.993, 6.322, 7.412], [9.786, 8.22, 6.205], [7.77, 4.099, 6.827], [8.056, 8.965, 10.006], [9.235, 4.966, 9.046], [4.912, 0.555, 9.595], [6.305, 4.276, 6.168], [5.329, 0.082, 6.449], [10.118, 2.346, 10.499], [7.97, 1.132, 6.722], [10.423, 5.112, 7.954], [1.173, 7.745, 11.072], [9.168, 3.64, 17.352], [9.889, 3.678, 21.047], [5.705, 7.082, 24.626], [9.828, 7.024, 20.956], [4.603, 3.546, 21.037], [7.154, 3.534, 20.964], [4.55, 0.228, 20.838], [1.9, 7.073, 20.697], [8.467, 1.831, 22.863], [1.747, 8.828, 24.252], [4.334, 0.079, 23.153], [4.446, 5.215, 19.119], [9.581, 3.581, 23.153], [5.858, 5.235, 20.57], [5.746, 5.325, 22.67], [0.516, 5.445, 16.141], [5.729, 5.201, 15.457], [7.091, 7.376, 20.406], [8.147, 7.077, 24.678], [2.895, 0.078, 24.676], [3.218, 5.329, 22.864], [4.521, 7.16, 17.291], [0.454, 7.08, 24.624], [1.435, 3.279, 17.506], [5.705, 3.578, 24.627], [0.497, 8.827, 22.667], [2.895, 3.578, 24.68], [1.747, 5.328, 24.252], [8.146, 0.078, 24.676], [6.999, 8.827, 24.253], [1.85, 10.414, 20.803], [1.747, 1.826, 24.252], [4.466, 8.742, 19.358], [0.495, 5.329, 22.666], [2.014, 8.838, 18.847], [0.602, 8.776, 20.498], [4.588, 6.91, 21.017], [3.218, 1.83, 22.863], [8.469, 8.828, 22.863], [8.467, 5.329, 22.862], [8.538, 6.95, 19.148], [8.596, 4.934, 12.571], [2.408, 3.081, 11.777], [4.52, 9.677, 13.473], [8.146, 3.58, 24.68], [5.745, 1.82, 22.67], [3.417, 6.995, 19.249], [0.495, 1.82, 22.668], [3.23, 3.502, 18.806], [7.219, 0.164, 20.901], [6.998, 1.827, 24.254], [6.027, 9.057, 20.557], [5.97, 0.922, 17.479], [0.791, 5.367, 20.592], [0.898, 1.779, 20.581], [8.585, 3.558, 19.491], [4.332, 3.58, 23.156], [5.931, 1.956, 20.579], [2.895, 7.078, 24.677], [5.746, 8.826, 22.67], [9.915, 1.82, 19.261], [9.584, 0.079, 23.151], [6.998, 5.328, 24.254], [3.218, 8.828, 22.863], [0.455, 3.58, 24.622], [4.333, 7.08, 23.153], [5.705, 0.08, 24.626], [0.454, 0.079, 24.624], [9.866, 10.493, 21.009], [8.607, 0.202, 19.337], [4.944, 2.287, 18.782], [9.584, 7.079, 23.151], [0.481, 4.285, 13.446], [1.917, 5.521, 18.617], [2.431, 1.585, 19.155], [6.258, 0.226, 15.516], [7.37, 1.908, 19.003], [3.219, 10.288, 19.249], [3.627, 8.156, 11.943], [3.63, 3.31, 14.129], [7.379, 5.192, 19.164], [4.126, 0.161, 17.619], [9.929, 5.332, 19.005], [7.578, 7.078, 17.329], [8.168, 7.49, 12.181], [4.055, 4.467, 15.296], [9.524, 8.816, 19.048], [2.238, 4.446, 13.09], [2.946, 5.597, 14.689], [8.407, 2.456, 16.341], [0.568, 4.701, 17.531], [8.938, 2.772, 14.617], [9.116, 3.322, 13.013], [3.748, 3.869, 16.81], [8.643, 0.929, 16.971], [1.878, 3.644, 20.463], [6.026, 6.826, 16.354], [6.761, 2.661, 16.456], [6.208, 9.634, 14.064], [6.772, 9.896, 18.564]]}, "structure_after_r2SCAN": {"cell_angstrom": [10.5, 10.5, 30.0], "elements": "O O O O Si O O Si O O O Si O O Si O O Si O O O O O O O O O O Si O Si O Si O O Si O Si O O O O Si O Si O O Si O O Si Si Si O O Si O O O O O Si Si O Si Si O Si Si Si O O O O O O O O O O O Hf Hf O Hf Hf O O O O O O O O O O O O O Hf O Hf O Hf O O O Hf O O O O Hf O O O O O Hf O Hf O Hf Hf Hf Hf Hf Hf Hf Hf O O O Hf Hf O O Hf O O O Hf O Hf O O O O O Ta O O O O O O O V O Ta O V V O V O O O Ta O Ta O", "tags": "1011110101001111001100110100100110001000100101010101011100000001010010011121111122212121112221212222221212111222111122121121111121221222222211121111111111111111111111111111", "positions_angstrom": [[1.037, 2.003, 9.838], [8.316, 8.392, 5.499], [4.911, 3.589, 11.662], [1.996, 10.066, 12.132], [3.643, 9.848, 11.996], [6.376, 8.087, 14.878], [6.318, 6.711, 5.32], [3.848, 2.358, 11.408], [1.421, 1.264, 5.574], [6.359, 0.834, 10.348], [6.534, 1.057, 5.999], [5.37, 5.598, 6.012], [4.208, 9.862, 10.414], [4.566, 4.983, 9.452], [8.397, 9.008, 11.587], [10.248, 2.291, 12.097], [9.181, 1.003, 5.64], [1.27, 0.757, 8.871], [8.812, 1.47, 10.099], [6.763, 3.357, 9.903], [0.269, 9.429, 5.775], [5.67, 9.144, 5.807], [7.43, 9.902, 12.574], [3.163, 7.147, 9.466], [2.613, 5.385, 7.615], [6.527, 5.655, 11.144], [7.86, 4.992, 8.176], [8.038, 2.604, 7.357], [5.665, 4.434, 10.488], [3.978, 0.631, 5.775], [2.709, 4.539, 6.231], [8.965, 6.142, 10.139], [2.672, 7.183, 11.037], [3.137, 3.019, 6.528], [5.168, 0.045, 8.072], [8.206, 8.943, 8.399], [1.084, 9.912, 9.701], [0.126, 0.5, 6.158], [1.202, 4.577, 5.638], [2.591, 0.856, 7.944], [4.076, 1.03, 12.256], [9.595, 8.329, 7.82], [6.825, 8.054, 6.081], [2.564, 5.72, 11.741], [2.78, 1.459, 6.443], [4.062, 1.927, 9.83], [8.992, 4.563, 5.837], [8.061, 6.054, 11.484], [10.44, 6.802, 5.846], [7.748, 2.543, 12.179], [10.389, 5.257, 6.319], [0.897, 9.334, 11.21], [3.793, 6.082, 8.456], [9.9, 9.56, 11.784], [9.702, 3.813, 10.039], [7.372, 2.039, 10.638], [3.939, 5.173, 5.343], [8.042, 10.459, 7.834], [7.034, 8.044, 7.71], [0.086, 0.824, 7.77], [4.993, 6.322, 7.412], [9.786, 8.22, 6.205], [7.77, 4.099, 6.827], [8.06, 8.974, 10.003], [9.235, 4.966, 9.046], [4.926, 0.541, 9.602], [6.305, 4.276, 6.168], [5.329, 0.082, 6.449], [10.122, 2.345, 10.477], [7.97, 1.132, 6.722], [10.423, 5.112, 7.954], [1.145, 7.746, 11.063], [9.216, 3.672, 17.294], [9.888, 3.718, 20.977], [5.697, 7.122, 24.556], [9.829, 7.065, 20.888], [4.598, 3.588, 20.966], [7.154, 3.575, 20.9], [4.546, 0.274, 20.762], [1.902, 7.124, 20.627], [8.46, 1.871, 22.794], [1.74, 8.868, 24.182], [4.326, 0.119, 23.083], [4.446, 5.269, 19.076], [9.574, 3.621, 23.083], [5.863, 5.286, 20.508], [5.738, 5.366, 22.6], [0.543, 5.48, 16.077], [5.763, 5.276, 15.335], [7.095, 7.435, 20.334], [8.139, 7.117, 24.608], [2.888, 0.119, 24.607], [3.211, 5.369, 22.794], [4.572, 7.187, 17.228], [0.447, 7.121, 24.554], [1.463, 3.319, 17.444], [5.697, 3.618, 24.558], [0.49, 8.867, 22.597], [2.888, 3.618, 24.61], [1.739, 5.368, 24.182], [8.139, 0.118, 24.606], [6.992, 8.868, 24.183], [1.851, 10.452, 20.741], [1.74, 1.867, 24.182], [4.451, 8.785, 19.283], [0.488, 5.369, 22.596], [2.001, 8.897, 18.771], [0.609, 8.826, 20.424], [4.598, 6.972, 20.947], [3.211, 1.87, 22.794], [8.462, 8.868, 22.793], [8.459, 5.37, 22.792], [8.548, 6.994, 19.092], [8.629, 4.968, 12.584], [2.424, 3.032, 11.815], [4.491, 9.609, 13.47], [8.139, 3.62, 24.61], [5.738, 1.861, 22.6], [3.423, 7.044, 19.181], [0.487, 1.86, 22.598], [3.236, 3.551, 18.763], [7.222, 0.201, 20.841], [6.99, 1.867, 24.184], [6.015, 9.101, 20.482], [5.974, 0.992, 17.412], [0.792, 5.416, 20.528], [0.897, 1.821, 20.517], [8.586, 3.599, 19.425], [4.325, 3.62, 23.086], [5.936, 2.004, 20.515], [2.888, 7.118, 24.608], [5.739, 8.867, 22.6], [9.924, 1.852, 19.192], [9.576, 0.12, 23.081], [6.991, 5.369, 24.184], [3.211, 8.869, 22.793], [0.448, 3.621, 24.552], [4.326, 7.121, 23.083], [5.698, 0.12, 24.556], [0.447, 0.119, 24.554], [9.868, 10.542, 20.939], [8.606, 0.242, 19.273], [4.957, 2.355, 18.713], [9.576, 7.12, 23.081], [0.474, 4.239, 13.431], [1.916, 5.569, 18.554], [2.447, 1.642, 19.12], [6.227, 0.387, 15.428], [7.378, 1.952, 18.946], [3.222, 10.337, 19.176], [3.599, 8.116, 11.921], [3.678, 3.35, 14.124], [7.389, 5.24, 19.119], [4.132, 0.228, 17.554], [9.937, 5.376, 18.935], [7.63, 7.096, 17.269], [8.161, 7.509, 12.169], [4.096, 4.548, 15.25], [9.524, 8.862, 18.982], [2.233, 4.435, 13.072], [2.958, 5.637, 14.6], [8.411, 2.504, 16.291], [0.576, 4.732, 17.468], [8.95, 2.762, 14.571], [9.17, 3.345, 12.986], [3.774, 4.005, 16.778], [8.601, 0.967, 16.914], [1.876, 3.697, 20.406], [6.08, 6.873, 16.294], [6.775, 2.77, 16.427], [6.191, 9.732, 14.026], [6.747, 9.954, 18.505]]}, "run_times": ["melt and quench of 2 cells with the learned potential PET-MAD, 64 runs (172 atoms): 1,992 to 7,139 s each on 4 vCPUs (AMD EPYC, Intel Xeon).", "r²SCAN relaxation, 128 runs (172 atoms): 123 to 1,000 s each on 16 vCPUs (AMD EPYC, Intel Xeon).", "HSE06 single point, 4 runs (172 atoms): 624 to 1,039 s each on 16 vCPUs (AMD EPYC, Intel Xeon)."]}